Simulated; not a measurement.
{"material": "amorphous Nb₅₃Ta₄₇ oxide", "family": "optical oxide films and glasses", "design": {"base": "Nb", "second": "Ta", "second_percent": 47, "third": null, "third_percent": 0, "fourth": null, "fourth_percent": 0}, "nominal_atomic_percent": {"Nb": 15.14, "O": 71.43, "Ta": 13.43}, "method": "The learned potential PET-MAD-S 1.6 cooled 6 melts of about 98 atoms (starting temperature 4100 to 4500 K) at 90 to 99 K/ps, with its pressure corrected to DFT's, to 45% of their starting temperature, and then to 300 K in a few ps. r²SCAN+rVV10 then relaxed each glass's atoms and volume at 0 K. Springs kept the hot anions from pairing. So fast a quench leaves more disorder than a real glass has, and the composition may really crystallise or unmix. VASP then calculated the cells in r²SCAN+rVV10 at one k-point, without spin. A cell counts as relaxed if no force is over 0.15 eV/Å. A learned potential proposes how the ions follow a strain or a field, and directions in which it slides are pinned. That can leave one cell's modulus a fifth too high. The moduli are Voigt's averages, an upper bound. Neighbours are counted within 1.32 times the cation's usual distance to its three nearest anions, and their means are over the cations. The mean bond length averages each kind of bond's median. The formation energy is from the elements' crystals and molecules, whose runs had their own cutoff and k-meshes, with no correction. The electrons' responses are plain r²SCAN's. The spectrum is of independent electrons on a finer mesh, with the empty bands raised by HSE06's shift. Tauc's line is fitted where α is 30,000 to 200,000 per cm, and no gap is given where it ends well below the cells' lowest transitions. The index is at 633 nm, from ε∞ in a finite field, with that spectrum's dispersion.", "check_against_measurements": {"summary": "Against measurements on dense films and bulk glasses of oxides and oxynitrides, this method's mean error, and its root-mean-square error in a change, were: density 1% low and 5% (45 cases); Young's modulus 18% low and 21% (29 cases); index 1% high and 3% (34 cases); dielectric constant κ 3% low and 37% (76 cases); Tauc gap 13% low and 23% (31 cases, and 1 with no value). Over amorphous materials of all sorts, they were 1% high and 2% for 50 bond lengths, and 1% high and 13% for 53 coordination numbers. No formation energy or thermal conductivity was compared.", "properties": {"density": {"bar": "met", "least_change_taken_as_resolved": "12%"}, "Young's modulus": {"bar": "missed, with an error in a change of 21% (23% among films), against a bar of 11% and 64% for predicting no change", "least_change_taken_as_resolved": "26%"}, "refractive index": {"bar": "missed, with an error in a change of 4.1% among films, against a bar of 3.5% and 19% for predicting no change", "least_change_taken_as_resolved": "7%"}, "dielectric constant κ": {"bar": "missed, with an error in a change of 37% (45% among films), against a bar of 15% and 90% for predicting no change", "least_change_taken_as_resolved": "57%"}, "Tauc gap": {"bar": "missed, with an error in a change of 23%, against a bar of 9% and 39% for predicting no change", "least_change_taken_as_resolved": "26%"}, "mean bond length": {"bar": "missed, with an error in a change of 2.7% among films, against a bar of 2% and 22% for predicting no change", "least_change_taken_as_resolved": "4%"}, "mean coordination number": {"bar": "missed, with an error in a change of 13% (15% among films), against a bar of 10% and 69% for predicting no change", "least_change_taken_as_resolved": "17%"}}}, "density_g_per_cm3": {"mean": 5.575, "standard_error": 0.106, "cells": 6}, "youngs_modulus_gpa": {"mean": 72.535, "standard_error": 2.952, "cells": 6}, "refractive_index": {"mean": 2.121, "standard_error": 0.031, "cells": 4}, "static_dielectric_constant": {"mean": 21.845, "standard_error": 2.147, "cells": 4}, "tauc_gap_ev": {"mean": 4.167, "standard_error": 0.068, "cells": 4}, "mean_coordination": {"mean": 5.56, "standard_error": 0.044, "cells": 6}, "mean_bond_length_angstrom": {"mean": 1.955, "standard_error": 0.003, "cells": 6}, "formation_energy_ev_per_atom": {"mean": -2.911, "standard_error": 0.005, "cells": 6}, "reuss_lower_bound_on_youngs_modulus_gpa": 65.606, "neighbours": {"Nb": {"O": {"number": 5.584, "median_distance_angstrom": 1.956}}, "O": {"Nb": {"number": 1.183, "median_distance_angstrom": 1.956}, "Ta": {"number": 1.04, "median_distance_angstrom": 1.955}}, "Ta": {"O": {"number": 5.532, "median_distance_angstrom": 1.955}}}, "spectrum": {"note": "Near and below the gap it includes the defect states that so fast a quench leaves.", "photon_energy_ev": [3.2, 3.7, 4.2, 4.7, 5.2, 5.7, 6.2, 6.7, 7.2], "epsilon_2": [0.0, 0.0, 0.021, 0.834, 2.735, 4.929, 5.631, 5.564, 5.031]}, "notes_on_the_results": {"remarks": ["HSE06's highest filled and lowest empty levels at Γ, which may be a defect's, lie 4.32, 4.23, 4.33, 4.29 eV apart in the cells. It puts the six levels on each side of the gap 1.05 eV further apart, on average, than r²SCAN does.", "Tauc's line is fitted to the cells' mean r²SCAN spectrum of independent electrons, raised by that much, where α is 30,000 to 200,000 cm⁻¹. α first reaches 10,000 cm⁻¹ at 4.35 eV and 100,000 cm⁻¹ at 4.85 eV.", "The cells' own indices are 2.054, 2.178, 2.081, 2.170, and those cells' mean density is 5.613 g/cm³."]}, "run_times": ["melt and quench on the learned potential PET-MAD-S 1.6 (with VASP's single points, to correct its pressure), 5 runs (98 atoms): 7,313 to 8,286 s each on 4 vCPUs (AMD EPYC).", "r²SCAN+rVV10 relaxation in VASP, 6 runs (98 atoms): 342 to 1,581 s each on 16 vCPUs (AMD EPYC).", "r²SCAN response to a field in VASP, 4 runs (98 atoms): 1,328 to 3,802 s each on 16 vCPUs (AMD EPYC, Intel Xeon).", "r²SCAN response to a field in VASP (again, by damped steps, as the Born charges had missed their sum rule), 2 runs (98 atoms): 6,136 to 6,689 s each on 16 vCPUs (AMD EPYC).", "r²SCAN+rVV10 force constants in VASP, 4 runs (98 atoms): 572 to 1,196 s each on 16 vCPUs (AMD EPYC, Intel Xeon).", "r²SCAN+rVV10 elastic constants in VASP, 6 runs (98 atoms): 1,149 to 1,947 s each on 16 vCPUs (AMD EPYC, Intel Xeon).", "HSE06 levels in VASP, 4 runs (98 atoms): 222 to 351 s each on 16 vCPUs (AMD EPYC, Intel Xeon).", "r²SCAN optical spectrum in VASP, 4 runs (98 atoms): 706 to 1,105 s each on 16 vCPUs (AMD EPYC, Intel Xeon).", "melt and quench on the learned potential PET-MAD-S 1.6 (98 atoms): 7,165 s on 4 vCPUs (AMD EPYC)."]}